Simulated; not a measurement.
{"material": "amorphous SiO₂/largely crystalline HfO₂ with an oxide layer of 50% Dy and 50% Pr", "family": "dipole layers between amorphous silica and largely crystalline hafnia", "design": {"dopant": "Pr", "codopant": "Dy", "share": 50}, "added_cations_1e14_per_cm2": {"Dy": 3.63, "Pr": 3.63}, "method": "Learned potentials made this structure. NEP89 quenched the two films, and PET-MAD relaxed them, and then, with every mass set to 25 u, melted the middle of the stack at 5000 K, held it at 3200 K for 4.5 ps, cooled it to 1400 K in 9 ps and then to 100 K, and relaxed it. r²SCAN in our DFT code at 500 eV (PAW, Γ point, dipole correction) then relaxed it for up to 12 steps, towards 0.12 eV/Å. Atoms tagged 0 stayed where the potentials put them, and those tagged 2 moved as one body. The undoped stacks' and crystalline oxides' values were calculated beforehand in our DFT code, with the same PAW files. A threshold shift is the vacuum step of a blank, which is the same stack with a layer of HfO₂, less this stack's. The learned potential is poor for open 4f shells, so it melted Y in place of Dy, and only the DFT relaxation tells the two apart. There Dy is trivalent, with its 4f electrons held in the core, so their levels are left out of the gap. The learned potential is poor for open 4f shells, so it melted La in place of Pr, and only the DFT relaxation tells the two apart. There Pr is trivalent, with its 4f electrons held in the core, so their levels are left out of the gap.", "check_against_measurements": "This method missed its check: for six elements, differences between mean shifts were 0.32 V off, where 0.25 was allowed and predicting no change gives 0.44. That supports a large change's direction, and not its size. The other quantities are unchecked. Measured with Dy alone, in other stacks: about −0.25 V from a 1 nm cap, of which an unknown share reached the interface (Van Elshocht et al., Journal of Vacuum Science and Technology B 27, 209, 2009). No measured shift was compared for Pr.", "limits": "There is no silicon channel, gate metal or fixed charge, and the layer was put at the interface by hand. The potentials have no explicit long-range electrostatics. PET-MAD's energies favour large dipoles more than r²SCAN's do, so it probably exaggerates differences between layers. The slab's free faces can set its gap. The melt's height is fixed by an assumed volume for each oxide, which the added thickness mostly repeats.", "note": "This is one small glass. Its step scatters from glass to glass by 0.6 to 1.2 V, depending on the layer, so only the mean of many is a prediction. A state's shares are as our DFT code divides it among the atoms, and another division would give other shares.", "caution": "Some of these results are doubtful; see the notes after them.", "zero_of_the_shifts": "The blank only adds HfO₂ to HfO₂, which should shift nothing, yet its vacuum step lies 0.26 ± 0.05 V from that of the stack with no layer, for an unknown cause. So the zero of these shifts is unsure by about that much, and those from the blank were mostly more negative than the measured ones.", "threshold_shift_of_all_cells_V": {"mean": -0.549, "standard_error": 0.068, "cells": 128, "mean_from_the_stack_with_no_layer": -0.284}, "r2SCAN": {"vacuum_step_hafnia_less_silica_eV": -0.74, "slab_gap_eV": 3.71, "highest_filled_state_shares": {"O": 0.96, "Si": 0.0, "Hf": 0.04, "Dy": 0.0, "Pr": 0.0}, "lowest_empty_state_shares": {"O": 0.47, "Si": 0.0, "Hf": 0.53, "Dy": 0.0, "Pr": 0.0}, "threshold_shift_V": -1.082, "largest_force_left_eV_per_angstrom": 0.1, "dopants": {"Dy": {"effective_coordination_number": 5.54, "oxygen_bond_angstrom": 2.27, "share_of_its_oxygens_on_Si": 0.25, "share_of_its_oxygens_on_Hf": 0.65}, "Pr": {"effective_coordination_number": 5.31, "oxygen_bond_angstrom": 2.405, "share_of_its_oxygens_on_Si": 0.47, "share_of_its_oxygens_on_Hf": 0.47}}, "Si_O_Si_bridges": 43, "oxygens_on_one_Si": 10, "O_O_bonds": 0}, "structure_from_the_learned_potentials": {"cell_angstrom": [10.5, 10.5, 29.0], "elements": "O O Si O O O O O O Si Si Si Si O O Si O Si O O O Si Si O O Si O O Si O O O O Si O Si Si O O Si O O O O O O O O Si O O O Si O O O O Si Si Si Si O Si Si O O O O O Si O O Hf O O Hf O Hf Hf O O O Hf Hf O O Hf O Hf O Hf O O O Hf O Hf O O O O O Hf O O O O O O O O O O O O O O O O Hf O O Hf Hf O O O Hf O O Hf Hf O O O Hf O O Hf Hf O Hf Hf Hf O Dy O O Pr O O Pr O Dy Dy O Dy O O O O O Pr Pr", "tags": "11001001010010001110111011101010100111100110100101100101011000010011101021212121212121112222221211111221222211121111211111121122221122221221212211111111111111111111", "positions_angstrom": [[9.308, 4.353, 11.774], [4.597, 8.325, 9.75], [0.344, 5.976, 6.02], [9.718, 9.804, 5.209], [6.742, 2.769, 9.732], [4.152, 6.838, 7.707], [7.251, 0.693, 5.093], [8.726, 1.713, 10.959], [0.529, 8.757, 7.328], [7.217, 1.428, 10.471], [0.458, 9.596, 8.7], [3.5, 6.407, 6.28], [5.297, 5.293, 11.975], [6.832, 5.11, 6.57], [0.654, 3.058, 7.752], [5.507, 4.121, 6.439], [7.019, 0.097, 9.548], [9.679, 8.455, 11.12], [7.476, 5.194, 8.899], [6.113, 8.684, 7.713], [2.624, 1.985, 9.35], [6.175, 4.175, 9.204], [9.827, 5.791, 12.385], [4.323, 5.068, 5.823], [0.428, 9.163, 12.014], [1.764, 9.627, 11.244], [1.825, 3.945, 15.08], [5.189, 3.599, 7.947], [1.04, 2.096, 8.96], [5.562, 2.706, 5.567], [6.352, 6.275, 12.697], [8.28, 10.356, 7.296], [3.949, 2.503, 11.664], [6.818, 10.139, 7.98], [4.544, 0.043, 5.177], [3.226, 1.416, 10.734], [0.733, 5.088, 14.863], [5.489, 8.985, 12.315], [9.738, 9.044, 9.601], [5.759, 1.071, 5.73], [3.595, 9.379, 7.327], [3.819, 5.691, 12.407], [8.851, 6.464, 13.488], [9.48, 6.137, 6.95], [1.988, 0.702, 11.572], [8.721, 3.647, 7.301], [3.735, 7.748, 5.318], [1.741, 9.303, 9.669], [0.486, 8.895, 5.693], [0.39, 2.752, 10.284], [10.065, 6.858, 11.175], [1.92, 6.02, 6.498], [4.563, 8.34, 8.131], [6.357, 1.342, 11.842], [1.916, 9.595, 5.249], [5.384, 4.962, 10.375], [0.292, 7.362, 5.124], [4.526, 9.207, 11.098], [5.31, 2.341, 12.555], [8.717, 0.44, 5.825], [3.476, 9.358, 5.699], [0.119, 4.393, 5.542], [10.071, 3.192, 6.536], [9.821, 2.79, 11.506], [9.642, 1.796, 5.823], [0.574, 0.648, 8.324], [3.038, 8.811, 11.807], [4.272, 0.209, 10.499], [5.865, 3.868, 12.715], [8.234, 5.179, 7.438], [8.33, 8.879, 11.761], [5.866, 0.78, 7.326], [6.525, 5.793, 22.38], [3.973, 6.628, 15.609], [4.776, 6.907, 22.089], [2.484, 2.882, 16.736], [6.524, 4.42, 23.852], [3.84, 3.105, 20.373], [1.278, 3.13, 23.48], [7.066, 8.396, 19.762], [3.027, 4.42, 23.851], [6.415, 5.972, 20.179], [8.276, 8.38, 23.476], [1.104, 1.366, 19.249], [1.279, 9.635, 21.893], [0.719, 5.521, 13.246], [5.562, 0.889, 18.618], [2.41, 3.0, 18.938], [3.025, 5.793, 22.378], [3.026, 9.67, 23.852], [10.026, 0.547, 22.376], [10.026, 4.423, 23.853], [3.026, 1.98, 23.907], [6.526, 7.229, 23.905], [1.287, 8.437, 19.864], [1.278, 4.384, 21.896], [8.343, 6.792, 19.8], [10.063, 5.78, 20.308], [5.108, 1.796, 14.027], [1.213, 4.598, 17.451], [8.356, 6.141, 17.97], [8.274, 4.385, 21.897], [8.276, 3.129, 23.48], [7.456, 1.002, 18.042], [10.026, 1.981, 23.904], [3.025, 7.229, 23.903], [4.776, 1.658, 22.09], [10.026, 7.232, 23.904], [4.201, 1.512, 17.123], [10.345, 3.167, 19.287], [3.896, 4.378, 17.181], [8.274, 9.634, 21.892], [2.47, 1.419, 15.164], [6.561, 0.459, 20.308], [8.738, 9.348, 17.61], [3.068, 1.157, 20.32], [8.276, 6.909, 22.088], [5.396, 2.924, 19.258], [3.161, 8.098, 20.384], [5.009, 7.916, 19.847], [9.95, 0.592, 20.226], [6.165, 10.197, 15.774], [8.044, 0.135, 16.228], [6.526, 0.544, 22.38], [3.743, 9.204, 15.09], [3.039, 5.046, 20.258], [10.025, 9.673, 23.846], [1.277, 8.38, 23.476], [4.776, 9.631, 21.895], [1.278, 1.661, 22.089], [8.334, 10.011, 19.598], [1.105, 4.744, 19.513], [4.777, 4.382, 21.894], [6.527, 1.979, 23.906], [6.527, 9.67, 23.851], [4.776, 8.377, 23.478], [4.631, 6.802, 18.17], [8.276, 1.66, 22.088], [3.026, 0.544, 22.38], [2.776, 6.034, 17.121], [1.276, 6.909, 22.088], [4.266, 0.585, 15.319], [10.025, 5.795, 22.38], [4.777, 3.128, 23.478], [9.058, 1.754, 15.691], [7.225, 8.207, 13.375], [7.257, 3.985, 16.718], [9.734, 4.777, 15.435], [9.374, 7.46, 16.331], [1.447, 9.957, 18.72], [1.26, 6.521, 15.552], [7.332, 4.9, 14.598], [9.685, 8.359, 19.877], [9.439, 3.362, 17.227], [5.916, 4.826, 18.17], [7.054, 7.186, 15.503], [5.275, 8.186, 16.443], [1.536, 6.838, 18.59], [9.0, 9.445, 14.896], [10.376, 2.289, 12.911], [0.809, 1.791, 17.246], [5.028, 9.445, 18.42], [0.357, 0.879, 14.463], [2.919, 7.229, 13.718]]}, "structure_after_r2SCAN": {"cell_angstrom": [10.5, 10.5, 29.0], "elements": "O O Si O O O O O O Si Si Si Si O O Si O Si O O O Si Si O O Si O O Si O O O O Si O Si Si O O Si O O O O O O O O Si O O O Si O O O O Si Si Si Si O Si Si O O O O O Si O O Hf O O Hf O Hf Hf O O O Hf Hf O O Hf O Hf O Hf O O O Hf O Hf O O O O O Hf O O O O O O O O O O O O O O O O Hf O O Hf Hf O O O Hf O O Hf Hf O O O Hf O O Hf Hf O Hf Hf Hf O Dy O O Pr O O Pr O Dy Dy O Dy O O O O O Pr Pr", "tags": "11001001010010001110111011101010100111100110100101100101011000010011101021212121212121112222221211111221222211121111211111121122221122221221212211111111111111111111", "positions_angstrom": [[8.974, 4.119, 11.749], [4.584, 8.31, 9.749], [0.344, 5.976, 6.02], [9.718, 9.804, 5.209], [6.97, 2.685, 9.53], [4.152, 6.838, 7.707], [7.251, 0.693, 5.093], [8.612, 1.442, 11.089], [0.529, 8.757, 7.328], [7.144, 1.368, 10.433], [0.458, 9.596, 8.7], [3.5, 6.407, 6.28], [5.135, 5.131, 11.921], [6.832, 5.11, 6.57], [0.654, 3.058, 7.752], [5.507, 4.121, 6.439], [6.937, 0.016, 9.556], [9.582, 8.254, 11.051], [7.476, 5.192, 8.895], [6.113, 8.684, 7.713], [2.502, 2.008, 9.462], [6.248, 4.077, 9.169], [9.639, 5.545, 12.249], [4.323, 5.068, 5.823], [0.386, 8.836, 11.993], [1.691, 9.419, 11.223], [1.737, 3.421, 14.785], [5.189, 3.599, 7.947], [0.951, 2.101, 8.989], [5.562, 2.706, 5.567], [6.197, 6.104, 12.626], [8.28, 10.356, 7.296], [3.629, 2.343, 11.863], [6.818, 10.139, 7.98], [4.544, 0.043, 5.177], [3.0, 1.31, 10.824], [0.546, 4.46, 14.514], [5.441, 9.053, 12.316], [9.736, 8.998, 9.599], [5.759, 1.071, 5.73], [3.595, 9.379, 7.327], [3.636, 5.584, 12.095], [8.795, 6.236, 13.44], [9.48, 6.137, 6.95], [1.736, 0.509, 11.535], [8.721, 3.647, 7.301], [3.735, 7.748, 5.318], [1.725, 9.18, 9.636], [0.486, 8.895, 5.693], [0.16, 2.68, 10.265], [9.891, 6.627, 11.046], [1.92, 6.02, 6.498], [4.563, 8.34, 8.131], [6.13, 1.446, 11.674], [1.916, 9.595, 5.249], [5.416, 4.682, 10.392], [0.292, 7.362, 5.124], [4.447, 9.155, 11.114], [5.063, 2.192, 12.613], [8.717, 0.44, 5.825], [3.476, 9.358, 5.699], [0.119, 4.393, 5.542], [10.071, 3.192, 6.536], [9.659, 2.601, 11.545], [9.642, 1.796, 5.823], [0.574, 0.648, 8.324], [2.981, 8.658, 11.824], [4.077, 0.144, 10.54], [5.513, 3.744, 12.834], [8.234, 5.179, 7.438], [8.24, 8.665, 11.711], [5.866, 0.78, 7.326], [6.282, 4.787, 22.032], [3.693, 5.912, 15.281], [4.533, 5.9, 21.74], [2.258, 2.044, 16.333], [6.281, 3.414, 23.504], [3.52, 2.15, 20.078], [1.035, 2.123, 23.132], [6.831, 7.429, 19.188], [2.784, 3.414, 23.502], [6.196, 5.029, 19.805], [8.034, 7.373, 23.127], [0.797, 0.419, 18.758], [1.036, 8.628, 21.545], [0.573, 5.088, 12.954], [5.023, -0.098, 18.465], [2.12, 2.047, 18.598], [2.782, 4.787, 22.029], [2.783, 8.664, 23.504], [9.783, -0.46, 22.028], [9.783, 3.416, 23.504], [2.783, 0.973, 23.558], [6.283, 6.223, 23.556], [1.044, 7.493, 19.53], [1.035, 3.378, 21.548], [8.146, 5.849, 19.413], [9.825, 4.805, 19.986], [5.04, 1.444, 14.006], [0.944, 3.698, 17.094], [8.529, 5.226, 17.611], [8.031, 3.378, 21.549], [8.034, 2.123, 23.131], [6.848, 0.038, 17.711], [9.783, 0.975, 23.556], [2.782, 6.223, 23.554], [4.533, 0.652, 21.741], [9.783, 6.226, 23.555], [3.948, 0.587, 16.757], [10.073, 2.237, 18.842], [3.627, 3.494, 16.841], [8.031, 8.628, 21.544], [2.333, 0.736, 14.674], [6.272, -0.544, 19.999], [8.654, 8.764, 17.317], [2.93, 0.142, 19.888], [8.033, 5.903, 21.74], [5.045, 1.994, 18.962], [2.908, 7.106, 20.075], [4.75, 6.92, 19.519], [9.712, -0.353, 19.859], [6.047, 9.363, 15.195], [7.776, -0.476, 15.999], [6.283, -0.463, 22.031], [3.516, 8.511, 14.839], [2.791, 4.098, 19.913], [9.782, 8.666, 23.497], [1.034, 7.373, 23.128], [4.533, 8.625, 21.546], [1.035, 0.655, 21.741], [8.042, 9.096, 19.259], [0.862, 3.808, 19.143], [4.534, 3.376, 21.546], [6.284, 0.973, 23.557], [6.284, 8.664, 23.502], [4.534, 7.371, 23.13], [4.353, 5.865, 17.83], [8.033, 0.654, 21.74], [2.783, -0.462, 22.032], [2.52, 5.167, 16.738], [1.033, 5.903, 21.739], [4.14, -0.113, 14.901], [9.782, 4.788, 22.032], [4.534, 2.122, 23.13], [8.745, 1.17, 15.536], [7.09, 8.004, 13.343], [6.965, 3.408, 16.393], [9.541, 4.122, 15.023], [9.263, 6.872, 16.06], [1.205, 8.978, 18.341], [0.977, 5.884, 15.317], [7.208, 4.547, 14.364], [9.432, 7.425, 19.527], [9.118, 2.911, 16.899], [5.528, 3.872, 17.87], [6.94, 6.621, 15.404], [5.002, 7.42, 16.161], [1.299, 5.897, 18.267], [8.91, 8.953, 14.663], [10.277, 2.157, 12.935], [0.667, 0.824, 16.762], [4.625, 8.473, 18.137], [0.038, 0.354, 14.242], [2.54, 6.822, 13.529]]}, "notes_on_the_results": {"known_limit": "Where our DFT code holds a lanthanide's 4f shell in the core, it uses pslibrary's PAW files with an added f projector. That projector was set by agreement with VASP, so a repeat in VASP isn't wholly independent. "}, "run_times": ["melt and quench of 2 cells with the learned potential PET-MAD, 64 runs (164 atoms): 3,172 to 6,674 s each on 4 vCPUs (AMD EPYC, Intel Xeon).", "r²SCAN relaxation in our DFT code, 128 runs (164 atoms): 151 to 1,107 s each on 16 vCPUs (AMD EPYC, Intel Xeon).", "HSE06 single point in our DFT code, 4 runs (164 atoms): 592 to 872 s each on 16 vCPUs (AMD EPYC, Intel Xeon)."]}